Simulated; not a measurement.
{"formula": "HgI2Cl8", "space_group": "C2/c", "property": "Bader charges", "method": {"name": "r²SCAN+rVV10, with Bader's analysis of the density", "program": "our DFT code", "known_error": "In our tests on over 100 crystals, our DFT code's and VASP's mean charges of an element differed by 0.01 e in the median, and by about 0.3 e at most, in perchlorates, where our DFT code's match a calculation with all the electrons."}, "notes": ["Sites are numbered by element in the order of the structure's list, and are given only where an element's atoms differ by 0.05 e or more.", "A Bader charge is not an oxidation state: in a salt it's usually smaller, and in an alloy it also counts how the atoms share the space.", "Our own script averages the atoms' charges, and gives any maximum of the density on a bond between two like atoms of a non-metal or metalloid to those atoms.", "The values leave out spin–orbit coupling.", "The remaining notes are on the crystal's structure and ground state.", "The gap of a halide in r²SCAN+rVV10 is typically 25 to 35% too narrow, by our tests."], "caution": "The crystal's structure or ground state is in some doubt; see the notes after the results.", "structure": {"cell": {"a": 15.381, "b": 7.963, "c": 12.805, "beta": 122.55}, "sites": [["Hg", "4e", 0, 0.1653, 0.25], ["I", "8f", 0.2383, 0.5071, 0.4954], ["Cl", "8f", 0.0832, 0.1292, 0.4733], ["Cl", "8f", 0.086, 0.3768, 0.9707], ["Cl", "8f", 0.1419, 0.4023, 0.2738], ["Cl", "8f", 0.1517, 0.1008, 0.7844]], "relaxed_in": "r²SCAN+rVV10", "starting_structure": "a calculated one from the Alexandria database"}, "values": {"mean_charges_e": {"Hg": 0.93, "I": 1.16, "Cl": -0.41}, "charges_of_unlike_sites_e": {"Cl1": -0.42, "Cl2": -0.34, "Cl3": -0.43, "Cl4": -0.43}, "mean_basin_volumes_Å3": {"Hg": 20.7, "I": 26.2, "Cl": 30.9}}, "ground_state": {"method": "r²SCAN+rVV10", "program": "our DFT code", "energy_above_hull_meV_per_atom": 27, "magnetic_order": "none"}, "notes_on_the_results": {"notes": ["The basins leave out 3% of the cell, where the density is under 0.001 electrons per bohr³.", "The remaining notes are on the crystal's structure and ground state.", "The crystal's relaxation moved far from the starting structure."]}, "run_times": {"this_property": ["Our DFT code, r²SCAN+rVV10 single point with Bader charges (22 atoms, 60 k-points): 36 s on 16 vCPUs (Intel Xeon)."]}}